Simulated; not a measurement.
{"property": "capture of carriers at a defect's level", "host": "α-quartz SiO₂", "formula": "SiO2", "space_group": "P3_221", "defect": "Sn on a site of Si next to an interstitial K", "symbol": "Sn_Si–K_i", "level": "(0/-1)", "series": ["Capture at the levels of Sn_Si–K_i in α-quartz SiO₂", "Capture at the (0/-1) level of Sn_Si in α-quartz SiO₂, alone and with a neighbouring defect", "Capture at the (0/-1) level of K_i in α-quartz SiO₂, alone and with a neighbouring defect"], "method": "Every value is calculated by DFT, and not measured, in our plane-wave PAW DFT code. Each is under its method's name: the screened hybrid HSE06; DD-r²SCAN, which is r²SCAN with a share of 1/ε∞ = 0.417 of unscreened exact exchange; the middle-range hybrid HISS; or plain r²SCAN, whose gap is too narrow. The cell has 144 sites, on r²SCAN's lattice, with one mean-value k-point and smooth cutoffs centred on 510 eV (HSE06 and HISS) and 540 eV (DD-r²SCAN and r²SCAN). Each charge's start came from a search of many sites, shapes and spins in r²SCAN and HSE06, on an earlier build. HSE06 relaxed those starts. To find two states that a downhill path joins, one charge's structure is then given the other charge and relaxed. Each method relaxed both states at those spins, and followed each along the line through the minima, with closed shells kept unpolarised. Lower electronic states were searched for at both minima's structures, and not at the other points. The points take a looser SCF tolerance than the default, which moved a test's energy by under 0.2 meV. Where the carrier leaves its orbital on the defect, the difference of the two curves is extended as a straight line. Levels have Kumagai and Oba's correction (Phys. Rev. B 89, 195205), and count from that method's own band edges. The ions beyond the cell are added, as a second vibration that a point charge displaces, to the relaxation energies, Huang–Rhys factors, light, barriers and cross-sections. Cross-sections follow Alkauskas, Yan and Van de Walle (Phys. Rev. B 90, 075202), on each method's anharmonic curves. All take HSE06's electron–phonon coupling with the bands within 26 meV of the edge, uncorrected for the cell's charge, and a point charge's Sommerfeld factor at HSE06's harmonic mean mass. That analysis is by our own code. There is no spin–orbit coupling, dispersion term, vibrational entropy or narrowing of the gap by vibrations.", "lab_check": {"result": "This kind missed most of the marks that were set before it was compared with measurements. Only its levels passed. The figures are HSE06's, mostly for Si, Ge and GaN, and no gate oxide or silicon nitride was checked.", "levels": "Passed in HSE06 and DD-r²SCAN, and missed in the other two. 55 of 57 were found, and missed by 0.13 eV on average (10% of the gap), and by up to 0.67. DD-r²SCAN's missed by 0.13, HISS's by 0.18 and r²SCAN's by 0.28. Differences within a host missed by 0.14 eV, which is 90% of their mean size, though those over 0.2 eV had the right sign in 93% of pairs. The only three in oxides (Ga₂O₃ and ZnO) were all about 0.4 eV too shallow (34 to 71% of their depth). HSE06's gaps of GaN and AlN are 8% too narrow, and the other hybrids' 5 to 16% too wide. Oxides' gaps may be further off.", "relaxation_energies": "Missed. 20 were too large by 0.17 eV on average (53% of the measured mean), as an offset and not a factor, and the other hybrids' were larger still. In GaN about 0.07 eV of that comes from how the measured ones are defined. Changes within a host were good to 28%, and those over 0.1 eV had the right sign in 96% of pairs. Ten phonon energies were 37% too low, largely as they leave out the ions beyond the cell.", "light": "Missed. All 16 energies were too low, by 0.45 eV on average (17%; DD-r²SCAN's missed by 12% and HISS's by 11%) and by up to 1.3 in ZnO, though changes over 0.2 eV within a host all had the right sign. Ten widths in GaN were within 11% on average, but their order was unreliable.", "cross_sections": "Missed badly. 30 of 44 got a value. The 16 that release under three times their relaxation energy were off by a median factor of 10, and by up to 10⁵. The other 14 were off by a median factor of about 6,000, and by up to 10¹⁰ or more, nearly all too low, as were all 7 at attractive centres.", "barriers": "Missed. The cross-sections' own had a value for only 11, which missed by 0.02 eV on average, or as much as their size. Of the 16 classical barriers on the curves, 8 were under 0.1 eV, and the rest were 0.12 to 2.3 eV. So a high barrier or a small cross-section here doesn't show that the real capture is slow."}, "known_error": "A random sample, of 69 levels of 25 defects, was repeated in HSE06 in a cell about twice as large, at one k-point. In gaps over 2 eV the levels moved by 0.3% of the gap on average, the relaxation energies by 1.5% of their mean and the barriers by 5% of theirs. In narrower gaps those were 1.3%, 7% and 27%, the last mostly in a few cases. Cross-sections typically moved under twofold, but at worst by over 10⁵ (in Ge). By the later, fuller set of those repeats, about one in nine distances between the minima, and one in seven Huang–Rhys factors, moved by 10% or more. Searching 26 crossings in all coordinates changed their barriers by about 20% of their mean, and lowered 5 by over 0.1 eV. In a small cell, VASP's HSE06 repeated 172 sums of the two relaxation energies to 0.3% of their mean in the wider gaps, and to 0.5% in the narrower. In one more it ended in another electronic state, and was 55% higher. A barrier that rests on an extended curve is rough. Searching 61 defects again, with three times the random moves, found a lower state at 7 of their 183 stable charges (4%).", "definitions": "Q is the mass-weighted distance along the straight line from the higher charge's minimum (x = 0) to the lower's (x = 1). A charge's relaxation energy is its energy at the other's structure above its own minimum. Its phonon energy is from the cell's curvature along Q about that minimum, and its Huang–Rhys factor counts the phonons in its relaxation. A barrier on the curves is the least classical energy at which the two states meet, with the carrier at its band's edge. Tunnelling or a crossing off the line can make a real activation energy far lower, and a repulsive centre's field adds to it. Marcus's is (released − λ)²/4λ, for the mean relaxation energy λ, where the two are within twofold. A capture is inverted if it releases more than the final charge's relaxation energy. Light's energies are vertical ones, between the level and that band's edge. They're given where they lie in the gap and both charges keep the carrier on the defect, and don't show that it glows. A width is at half height, for a Gaussian. It takes one vibration along the line for all those in the cell, and so is narrower than they would give wherever soft and stiff ones both take part. A cross-section is for direct capture by many phonons alone, into one final structure, and is the coefficient over √(3kT/m), with the density-of-states mass. It leaves out capture through excited or hydrogen-like states, other vibrations, Auger capture and light, so a real one can be far larger. The carrier is taken to be in its band, though many oxides trap holes by themselves. A host's atom between the sites, with an empty site beside it, has sometimes just swung aside by about 1 Å, with its bonds whole. A small v is a vacancy.", "notes_with_values_in_HSE06_unless_they_name_another_method": ["Some of these results are doubtful; see the notes after them."], "band_gap_eV": {"HSE06": 7.82, "DD-r²SCAN": 10.58, "HISS": 8.97, "r²SCAN": 6.61}, "level_above_valence_band_eV": {"HSE06": 3.85, "DD-r²SCAN": 5.58, "HISS": 4.56, "r²SCAN": 3.01}, "distance_between_the_minima_u½Å": {"HSE06": 4.02, "DD-r²SCAN": 4.08, "HISS": 4.09, "r²SCAN": 3.94}, "longest_move_of_an_atom_Å": {"HSE06": 0.28, "DD-r²SCAN": 0.36, "HISS": 0.32, "r²SCAN": 0.27}, "part_of_each_relaxation_energy_from_ions_beyond_the_cell_eV": 0.33, "states": [{"charge": 0, "net_spin_μB": 1, "structure_in_HSE06": "One O lies between the sites, with 2 Si at 1.56 to 1.77 Å. One Si lies between the sites, with 4 O at 1.56 to 1.64 Å. One Sn lies between the sites, with 3 O at 1.97 to 2.00 Å. One K lies 0.80 Å from a 2-fold site of O, with 9 O at 2.65 to 3.17 Å, 2 Si at 3.09 to 3.40 Å and 1 Sn at 3.32 Å. A 4-fold site of Si is empty, 2.91 Å from the O, 1.36 Å from the Si and 4.21 Å from the Sn. A 4-fold site of Si is empty, 5.79 Å from the O, 4.31 Å from the Si and 1.27 Å from the Sn. The two empty sites are 3.06 Å apart. Only an atom's twelve nearest neighbours are counted, and others may be as near as the last.", "relaxation_energy_eV": {"HSE06": 1.19, "DD-r²SCAN": 1.28, "HISS": 1.27, "r²SCAN": 1.12}, "phonon_energy_meV": {"HSE06": 22, "DD-r²SCAN": 24, "HISS": 23, "r²SCAN": 22}, "Huang_Rhys_factor": {"HSE06": 41.0, "DD-r²SCAN": 43.0, "HISS": 43.0, "r²SCAN": 39.0}}, {"charge": -1, "net_spin_μB": 0, "structure_in_HSE06": "One O lies between the sites, with 2 Si at 1.56 to 1.77 Å. One Si lies between the sites, with 4 O at 1.56 to 1.64 Å. One Sn lies between the sites, with 3 O at 2.05 to 2.12 Å. One K lies 0.81 Å from a 2-fold site of O, with 8 O at 2.53 to 2.88 Å and 1 Si at 3.08 Å. A 4-fold site of Si is empty, 2.91 Å from the O, 1.36 Å from the Si and 4.21 Å from the Sn. A 4-fold site of Si is empty, 5.79 Å from the O, 4.30 Å from the Si and 1.30 Å from the Sn. The two empty sites are 3.06 Å apart.", "relaxation_energy_eV": {"HSE06": 1.32, "DD-r²SCAN": 1.4, "HISS": 1.41, "r²SCAN": 1.25}, "phonon_energy_meV": {"HSE06": 22, "DD-r²SCAN": 23, "HISS": 23, "r²SCAN": 22}, "Huang_Rhys_factor": {"HSE06": 47.0, "DD-r²SCAN": 50.0, "HISS": 50.0, "r²SCAN": 45.0}}], "electron_capture": {"reaction": "Sn_Si–K_i(0) + e⁻ → Sn_Si–K_i(-1)", "centre": "neutral", "energy_released_eV": {"HSE06": 3.97, "DD-r²SCAN": 5.0, "HISS": 4.42, "r²SCAN": 3.6}, "barrier_on_the_curves_eV": {"DD-r²SCAN": "over 2.5"}, "Marcus's_barrier_eV": {"HSE06": 1.48, "DD-r²SCAN": "over 2.5", "HISS": 1.77, "r²SCAN": 1.22}, "emitted_light_eV": {"HSE06": 2.65, "DD-r²SCAN": 3.6, "HISS": 3.01, "r²SCAN": 2.34}, "its_width_at_0_K_eV": {"HSE06": 0.6, "DD-r²SCAN": 0.61, "HISS": 0.61, "r²SCAN": 0.59}, "absorbed_light_that_frees_the_carrier_eV": {"HSE06": 5.16, "DD-r²SCAN": 6.28, "HISS": 5.69, "r²SCAN": 4.71}, "doubts_on_the_cross_section": "In HSE06 the capture releases over three times its relaxation energy, where one vibration gives far too little, and other routes usually take over.", "direct_multiphonon_cross_section_at_300_K_cm²": {"HSE06": 1.4e-24, "DD-r²SCAN": "under 1e-24", "HISS": "under 1e-24", "r²SCAN": 7.6e-23}, "in_HSE06": {"coupling_eV_per_u½Å": 0.026, "coupling_taken_at": "Sn_Si–K_i(-1)", "Sommerfeld_factor_at_300_K": 1.0, "coefficient_at_300_K_cm³_per_s": 2.3e-17, "cross_section_cm²": {"150 K": "under 1e-24", "450 K": 2.2e-23}}}, "hole_capture": {"reaction": "Sn_Si–K_i(-1) + h⁺ → Sn_Si–K_i(0)", "centre": "attractive", "energy_released_eV": {"HSE06": 3.85, "DD-r²SCAN": 5.58, "HISS": 4.56, "r²SCAN": 3.01}, "barrier_rests_on_an_extended_curve_in": "HSE06, HISS and r²SCAN", "barrier_on_the_curves_eV": {"DD-r²SCAN": "over 2.5", "HISS": "over 2.5"}, "Marcus's_barrier_eV": {"HSE06": 1.34, "DD-r²SCAN": "over 2.5", "HISS": 1.94, "r²SCAN": 0.7}, "emitted_light_eV": {"HSE06": 2.66, "DD-r²SCAN": 4.3, "HISS": 3.29, "r²SCAN": 1.89}, "its_width_at_0_K_eV": {"HSE06": 0.56, "DD-r²SCAN": 0.57, "HISS": 0.57, "r²SCAN": 0.55}, "absorbed_light_that_frees_the_carrier_eV": {"HSE06": 5.17, "DD-r²SCAN": 6.98, "HISS": 5.96, "r²SCAN": 4.27}, "doubts_on_the_cross_section": "In HSE06 the capture releases over three times its relaxation energy, where one vibration gives far too little, and other routes usually take over. An attractive centre often captures much faster through its hydrogen-like states.", "direct_multiphonon_cross_section_at_300_K_cm²": {"HSE06": "under 1e-24", "DD-r²SCAN": "under 1e-24", "HISS": "under 1e-24", "r²SCAN": 1.8e-20}, "in_HSE06": {"coupling_eV_per_u½Å": 0.0061, "coupling_taken_at": "Sn_Si–K_i(0)", "Sommerfeld_factor_at_300_K": 63.0}}, "agreement_between_methods": {"the_level_lies": {"in the gap's lower half": "HSE06 and r²SCAN", "in the gap's upper half": "DD-r²SCAN and HISS"}, "the_lower_barrier_on_the_curves_is": {"the electron's": "HSE06, HISS and r²SCAN", "neither, within 0.05 eV or both too high": "DD-r²SCAN"}, "the_electron's_capture_is": {"inverted": "HSE06, DD-r²SCAN, HISS and r²SCAN"}, "the_hole's_capture_is": {"inverted": "HSE06, DD-r²SCAN, HISS and r²SCAN"}, "range_of_λ_among_the_hybrids_as_percent_of_its_mean": 6}, "atoms_in_HSE06": {"orbital_that_takes_the_carrier": "By Löwdin's projections at x = 0.5 and one k-point, which can make like atoms differ, it has 58% on Sn1 (mostly s), 11% on O5 (mostly p), 9% on O7 (mostly p), 6% on O6 (mostly p) and 5% on O8 (mostly p), and 1% on the half of the atoms that is furthest from the defect.", "bonds_and_near_distances_that_change_most_Å_from_0_to_-1": ["O7–K1 2.993 → 2.804", "O10–K1 3.173 → 3.346", "O6–K1 2.809 → 2.664", "O5–K1 2.646 → 2.525", "O6–Sn1 1.999 → 2.115", "O5–Sn1 1.965 → 2.059"], "columns": "atom | place at x = 0, in Å from the defect's middle | move to x = 1, in Å | moments at x = 0 and 1, in μB | Bader charges likewise", "nearest_atoms": ["Si1 | -1.72 0.19 1.08 | 0.01 0.01 0.02 | 0.00 0.00 | 3.33 3.33", "O1 | -2.85 0.82 1.94 | 0.03 0.02 0.03 | 0.00 0.00 | -1.67 -1.67", "Sn1 | 2.71 0.68 -1.91 | 0.08 0.04 0.14 | 0.50 0.00 | 2.00 1.46", "K1 | 0.62 -1.31 -0.27 | -0.07 0.05 -0.14 | 0.00 0.00 | 0.89 0.88", "O2 | -0.25 0.75 1.47 | 0.02 0.01 -0.01 | 0.00 0.00 | -1.68 -1.68", "O3 | -1.83 0.30 -0.55 | -0.03 0.01 0.02 | 0.00 0.00 | -1.67 -1.67", "O4 | -1.57 -1.42 1.34 | 0.01 0.01 0.02 | 0.00 0.00 | -1.68 -1.68", "O5 | 2.99 -0.14 -0.15 | -0.13 -0.19 0.14 | 0.11 0.00 | -1.49 -1.56", "O6 | 2.05 -1.05 -2.67 | -0.04 0.00 0.04 | 0.06 0.00 | -1.51 -1.56", "O7 | 0.86 1.32 -1.66 | -0.05 -0.06 0.07 | 0.10 0.00 | -1.47 -1.54", "Si2 | -4.34 1.72 2.30 | 0.02 -0.02 0.03 | 0.00 0.00 | 3.36 3.36", "O8 | 4.42 0.82 -3.83 | 0.14 0.09 -0.23 | 0.08 0.00 | -1.66 -1.70", "O9 | 4.43 3.12 -2.55 | 0.11 0.13 -0.12 | 0.04 0.00 | -1.68 -1.69", "O10 | 2.05 -3.41 1.64 | 0.02 -0.01 0.00 | 0.00 0.00 | -1.68 -1.68"]}, "curves_in_HSE06": {"columns": "x | Q in u½Å | the cell's energy in eV above its own minimum, of Sn_Si–K_i(0) | of Sn_Si–K_i(-1). Brackets mark a point that the curve leaves out, as one charge's electrons are changing their state there or before it, and a dash one that wasn't obtained.", "points": ["-1.55 | -6.23 | 2.608 | 6.378", "-1.16 | -4.65 | 1.412 | 4.667", "-0.78 | -3.12 | 0.614 | 3.182", "-0.39 | -1.58 | 0.152 | 1.944", "0.00 | 0.00 | 0.000 | 0.989", "0.25 | 1.01 | 0.057 | 0.551", "0.50 | 2.01 | 0.224 | 0.242", "0.75 | 3.02 | 0.492 | 0.060", "1.00 | 4.02 | 0.853 | 0.000", "1.38 | 5.56 | 1.576 | 0.136", "1.80 | 7.26 | 2.583 | 0.596", "2.24 | 8.99 | (3.724) | 1.400", "2.69 | 10.81 | – | 2.605"]}, "host_crystal": {"primitive_cell_Å": ["4.9192 0.0000 0.0000", "-2.4596 4.2602 0.0000", "0.0000 0.0000 5.4160"], "supercell_matrix": [[-2, 1, 0], [-2, -3, 0], [2, 1, 2]], "nearest_image_Å": 13, "means_over_directions_in_r²SCAN": {"optical_permittivity": 2.4, "static_permittivity": 4.5, "mean_longitudinal_optical_phonon_meV": 124}, "masses_of_one_band_and_valley_in_HSE06": {"electron": {"density_of_states": 0.49, "harmonic_mean": 0.49}, "hole": {"density_of_states": 4.2, "harmonic_mean": 3.0}}}, "notes_on_the_results": {"notes_with_values_in_HSE06_unless_they_name_another_method": ["In Sn_Si–K_i(0), Sn has left its site.", "Sn_Si–K_i(0) is never the lowest charge (a negative U), by at least 0.51 eV: +1 and -1 are equal at 4.36 eV from the valence band's edge.", "In Sn_Si–K_i(-1), Sn has left its site.", "A level that involves a strongly relaxed state can depend on the cell. "]}, "run_times": ["HSE06 relaxation and search for lower electronic states in our DFT code, 3 runs (145 atoms): 18 to 46 s each on one H100.", "HSE06 in our DFT code: both charges' relaxations, the points of both curves, and the searches for lower electronic states (145 atoms): 128 s on one H100.", "HSE06 relaxation of the perfect supercell, and band edges in the primitive cell, in our DFT code (144 atoms): 15 s on one H200.", "HSE06 electron–phonon couplings with the band edges in our DFT code (145 atoms): 103 s on one H100.", "DD-r²SCAN in our DFT code: both charges' relaxations, the points of both curves, and the searches for lower electronic states (145 atoms): 173 s on one H100.", "DD-r²SCAN relaxation of the perfect supercell, and band edges in the primitive cell, in our DFT code (144 atoms): 14 s on one H200.", "HISS in our DFT code: both charges' relaxations, the points of both curves, and the searches for lower electronic states (145 atoms): 270 s on one H100.", "HISS relaxation of the perfect supercell, and band edges in the primitive cell, in our DFT code (144 atoms): 24 s on one H200.", "r²SCAN in our DFT code: both charges' relaxations, the points of both curves, and the searches for lower electronic states (145 atoms): 589 s on 32 vCPUs (Intel Xeon 6975P-C).", "r²SCAN relaxation of the perfect supercell, and band edges in the primitive cell, in our DFT code (144 atoms): 10 s on 32 vCPUs (AMD EPYC)."]}